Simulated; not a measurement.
{"film": "amorphous Ta₃N₅", "guest": "Cs", "charge": "+1", "method": "Plane-wave PAW DFT in our DFT code, at Γ, in fixed periodic cells with one added atom of the guest. Many starts were proposed by a learned potential, and r²SCAN found every structure here, with a cutoff of 330 eV, coarse grids and a held total spin. Energies are single points at those structures, with a free spin and the program's search for lower electronic states, in r²SCAN, r²SCAN+rVV10 and PBEsol at 570 eV, and in HSE06 and DD-PBE0 at 510 eV. (The cutoffs are smooth, and the program's warnings quote their upper ends, 10% higher.) Another method may prefer another site, spin or path than r²SCAN's. DD-PBE0 is PBE0 with 1/ε∞ of exact exchange, here 0.11. A full shell with a wide gap was tested for a magnetic state only in r²SCAN. There is no spin–orbit coupling, and no thermal or zero-point term. A cell's highest filled and lowest empty Kohn–Sham levels are given where they lie at the guest, shifted for its images, which can put them outside the gap.", "cells": "The film is modelled by 5 periodic cells, with no surface, which were chosen from 8 for a low energy and a wide gap. They were quenched from the melt, with springs to keep hot anions from pairing: 3 by the learned potential NEP89, under 1 GPa, at a median of about 40 K/ps and 2 by the learned potential PET-MAD-S 1.6 at a median of about 300 K/ps. The learned potential PET-MAD-S 1.6 then annealed each briefly and kept whichever of 230 or more local disturbances lowered it, and r²SCAN+rVV10 relaxed it to zero stress. This record uses 2 of them.", "check_against_measurements": "This film and charge haven't been checked. In the method's main check, which it missed, singly charged ions' barriers in SiO₂ and As₂Se₃ were about a quarter too low. Six looser comparisons were from 56% too low to 31% too high, and four disputed or doubtful measurements were missed by factors of 2 to 9.", "known_errors": "Cells' barriers scatter by a median 21% of their mean. A missed chain leaves a barrier too high, and a missed site too low. Searched twice as hard from another seed, 11 barriers under 2.8 eV moved by a mean of 7% (37% at worst). Higher ones are usually too high: 11 moved by a mean of 12% (39% at worst), mostly downwards. The RPA, at r²SCAN's structures, differed from 113 full shells' barriers by a mean of 4%, and VASP's r²SCAN from 14 barriers by 1%. In cells four times as large, 9 barriers at charge +1 moved by a mean of 1.4%, and 3 other saddles weren't found again. Real films have rarer and deeper traps, and other defects, than a few small cells do.", "film_alone": {"atoms_in_a_cell": {"N": 70, "Ta": 42}, "density_g_per_cm3": 10.28, "r²SCAN_permittivity_at_Γ_as_a_median_of_three_cells": {"static": 42.15, "optical": 8.98}, "gap_at_Γ_eV": {"r²SCAN": 1.71, "r²SCAN+rVV10": 1.7, "PBEsol": 1.41, "HSE06": 2.33, "DD-PBE0": 2.14}}, "definitions": "A cell's barrier is the highest top on the lowest chain of hops found that takes the guest from its lowest site to a site at least 10 Å away, and counts from the lowest site. The search, in r²SCAN, pulled the guest from the low sites in many directions, ran elastic bands between some of them, converged the saddles that mattered, and relaxed to both sides of each. The other methods were run only at the first site and r²SCAN's one or two highest tops, so they can miss their own highest. It's that atom's own barrier, with no field and no other defect. The charge is the whole cell's, and the barrier has no correction for its images. The film's strain energy is that of its atoms as they stand, with the guest taken away, over the untouched film. Its lasting change compares the last site with the first, each emptied and relaxed. Two of the film's atoms count as bonded up to 0.33 Å over their covalent radii's sum, unless both are Si, Ge, B or P and they share two or more N, O or C neighbours. A bond is listed as broken or made only if their distance also changes by over 0.5 Å, and a metal's contacts with metals, Si or Ge aren't listed.", "this_charge's_mean_energy_over_the_stablest_at_mid-gap_eV": {"r²SCAN": 0.0, "HSE06": 0.0}, "mean_barrier_eV": {"r²SCAN": 7.12, "r²SCAN+rVV10": 7.1, "PBEsol": 6.08, "HSE06": 6.86, "DD-PBE0": 6.75}, "methods_spread_percent_of_r²SCAN's": 15, "methods_agree_on_the_cells'_order": true, "rates": {"about": "log₁₀ of the rate a second of such a move, from each method's mean barrier, with an assumed prefactor of 10¹³ a second, no field, and the film and the charge unchanged. An error of 0.2 eV is 1.5 powers of ten at 400 °C.", "100 °C": {"r²SCAN": -83.2, "r²SCAN+rVV10": -82.9, "PBEsol": -69.1, "HSE06": -79.7, "DD-PBE0": -78.2, "r²SCAN's_slowest_and_fastest_cells": [-85.6, -80.8]}, "400 °C": {"r²SCAN": -40.3, "r²SCAN+rVV10": -40.2, "PBEsol": -32.5, "HSE06": -38.4, "DD-PBE0": -37.5, "r²SCAN's_slowest_and_fastest_cells": [-41.7, -39.0]}}, "by_cell": {"cell 1": {"search": "4 paths that a learned potential proposed, 196 pulls and 13 bands met 101 sites and 24 converged saddles, in 15,988 force calls, of which the last 6,099 gained little or nothing.", "barrier_eV": {"r²SCAN": 7.3, "r²SCAN+rVV10": 7.23, "PBEsol": 6.27, "HSE06": 7.18, "DD-PBE0": 6.85}, "r²SCAN": {"lowest_site": {"film's_bonds_changed": {"broken": {"Ta–N": 1}, "made": {"Ta–N": 1}}, "neighbours_Å": "N 2.64, N 2.65, N 2.93, N 2.93, N 3.01, N 3.14, N 3.31, N 3.56, N 3.57", "guest's_Bader_charge_e": 0.78, "cell's_moment_μB": 0, "film's_strain_energy_eV": 1.19, "atoms_within_3.6_Å_of_the_guest_xyz": "N -0.92 -1.75 1.76; N 2.02 0.55 -1.62; N 1.20 2.63 0.47; N -2.04 1.61 -1.37; N -2.58 -1.18 -0.99; N -2.63 0.68 1.59; Ta -3.23 0.52 -0.28; N 2.12 0.46 2.50; Ta -0.04 -3.32 1.09; Ta 2.87 -1.25 -1.60; N 1.77 -2.80 -1.29; N 1.78 -2.45 1.89; N -1.06 -3.33 -0.71"}, "highest_top": {"distance_from_the_lowest_site_Å": 10.5, "film's_bonds_changed_since_then": {"broken": {"Ta–N": 25}, "made": {"Ta–N": 32}}, "neighbours_Å": "N 2.53, N 2.70, N 2.71, N 2.73, Ta 2.75, N 2.85, Ta 2.91, Ta 2.93, N 3.01, N 3.15, N 3.60", "guest's_Bader_charge_e": 0.65, "cell's_moment_μB": 0, "film's_strain_energy_eV": 4.28, "atoms_within_3.6_Å_of_the_guest_xyz": "N -1.58 -0.37 1.94; N -0.80 -2.38 -0.98; N 0.78 1.57 -2.06; N 0.60 -2.35 1.26; Ta 2.42 0.57 -1.17; N -1.83 2.03 -0.79; Ta 0.12 2.82 -0.68; Ta -1.72 -2.16 0.97; N 2.88 0.08 0.88; Ta -1.90 1.53 1.87; N 1.93 2.49 0.02; Ta 1.20 -2.92 -0.63; N 2.75 -1.73 -0.89; N -0.55 3.13 1.34; N 1.31 1.65 2.92"}, "hops": [{"top_eV": 1.49, "neighbours_at_the_top_Å": "N 2.68, N 2.73, N 2.86, N 2.95, N 3.05, N 3.10, N 3.29, N 3.54", "next_site_eV": 1.16, "neighbours_there_Å": "N 2.71, N 2.77, N 2.88, N 2.98, N 3.07, N 3.15, N 3.27, N 3.40, N 3.51", "guest_moves_Å": 0.2, "film's_largest_move_Å": 2.1, "lesser_sites_passed": 1}, {"top_eV": 4.76, "neighbours_at_the_top_Å": "N 2.62, N 2.64, Ta 2.77, N 2.78, N 2.84, Ta 2.94, N 2.99, N 3.02, N 3.05, N 3.23", "next_site_eV": 3.0, "neighbours_there_Å": "N 2.68, N 2.78, N 2.83, Ta 2.85, N 2.87, N 2.90, N 2.94, Ta 3.06, N 3.06, N 3.12, Ta 3.15, N 3.16, Ta 3.19, Ta 3.20, N 3.24, N 3.29", "guest_moves_Å": 5.2, "film's_largest_move_Å": 2.1, "lesser_sites_passed": 1}, {"top_eV": 6.1, "neighbours_at_the_top_Å": "N 2.67, N 2.73, Ta 2.79, N 2.86, N 2.90, Ta 2.91, N 2.94, N 2.95, N 2.98, Ta 3.02, N 3.17, N 3.22", "next_site_eV": 3.23, "neighbours_there_Å": "N 2.80, N 2.82, N 2.95, N 2.95, N 2.98, N 3.00, N 3.09, N 3.24, N 3.26, N 3.31, N 3.38", "guest_moves_Å": 4.4, "film's_largest_move_Å": 3.0, "lesser_sites_passed": 3}, {"top_eV": 4.04, "neighbours_at_the_top_Å": "N 2.68, N 2.73, N 2.83, N 3.04, Ta 3.08, N 3.12, N 3.16, N 3.18, N 3.22, Ta 3.22, N 3.41, N 3.45", "next_site_eV": 2.61, "neighbours_there_Å": "N 2.77, N 2.79, N 2.89, N 2.89, N 2.97, N 3.05, Ta 3.28, N 3.38, N 3.46, N 3.46, N 3.69", "guest_moves_Å": 1.7, "film's_largest_move_Å": 2.1, "lesser_sites_passed": 2}, {"top_eV": 6.9, "top_is": "the highest point of a pull or a band, as no saddle converged", "neighbours_at_the_top_Å": "N 2.44, N 2.56, N 2.80, Ta 2.84, N 2.89, N 2.90, N 2.97, N 3.08, N 3.14, Ta 3.41, N 3.53", "next_site_eV": 2.08, "neighbours_there_Å": "N 2.63, N 2.75, N 2.81, N 2.90, N 2.98, N 3.00, N 3.07, N 3.21, N 3.47, N 3.48, N 3.56", "guest_moves_Å": 0.5, "film's_largest_move_Å": 1.7}, {"top_eV": 7.3, "neighbours_at_the_top_Å": "N 2.53, N 2.70, N 2.71, N 2.73, Ta 2.75, N 2.85, Ta 2.91, Ta 2.93, N 3.01, N 3.15, N 3.60", "next_site_eV": 5.17, "neighbours_there_Å": "N 2.57, N 2.71, N 2.85, N 2.88, N 2.89, N 2.89, N 2.90, Ta 2.95, N 2.98, Ta 3.04, Ta 3.08, N 3.32", "guest_moves_Å": 6.6, "film's_largest_move_Å": 1.5}], "film's_bonds_changed_at_the_end": {"broken": {"Ta–N": 27}, "made": {"Ta–N": 34}}, "lasting_change_in_the_film_eV": 1.27}}, "cell 2": {"search": "219 pulls and 14 bands met 129 sites and 26 converged saddles, in 18,329 force calls, of which the last 1,528 gained little or nothing.", "barrier_eV": {"r²SCAN": 6.94, "r²SCAN+rVV10": 6.97, "PBEsol": 5.9, "HSE06": 6.54, "DD-PBE0": 6.65}, "r²SCAN": {"lowest_site": {"film's_bonds_changed": {"broken": {"Ta–N": 3}, "made": {"Ta–N": 3}}, "neighbours_Å": "N 2.64, N 2.80, N 2.83, N 2.84, N 2.92, N 2.99, N 3.02, N 3.13, N 3.35, N 3.47", "guest's_Bader_charge_e": 0.76, "cell's_moment_μB": 0, "film's_strain_energy_eV": 0.81, "atoms_within_3.6_Å_of_the_guest_xyz": "N 2.08 -1.14 1.15; N 0.92 1.17 2.37; N -1.37 -2.45 -0.36; N -0.50 2.80 -0.05; N -2.91 0.28 0.06; N 0.52 0.98 -2.77; N 0.96 -2.10 -1.95; N 2.70 1.56 0.26; Ta -0.91 2.44 -1.92; N -2.06 -0.65 2.56; Ta -2.74 -1.66 1.00; Ta 0.51 -3.39 -0.39; Ta 0.32 -0.87 -3.33; Ta -0.01 2.83 2.01; N -1.73 -0.86 -2.89; Ta 2.84 0.62 2.08"}, "highest_top": {"distance_from_the_lowest_site_Å": 8.1, "film's_bonds_changed_since_then": {"broken": {"Ta–N": 32}, "made": {"Ta–N": 36}}, "neighbours_Å": "N 2.40, N 2.53, N 2.55, Ta 2.75, Ta 2.79, N 2.93, N 2.99, N 3.15, N 3.25, N 3.63", "guest's_Bader_charge_e": 0.72, "cell's_moment_μB": 0, "film's_strain_energy_eV": 4.61, "atoms_within_3.6_Å_of_the_guest_xyz": "N 0.05 -0.12 -2.39; N 1.82 0.04 1.76; N -2.54 0.14 -0.07; Ta 0.18 0.86 2.61; Ta -1.94 -0.96 -1.75; N 1.27 2.24 1.40; N 2.77 -0.16 -1.11; N -1.68 -0.37 2.64; N -0.56 -2.61 -1.83; N 1.74 -2.72 0.28; Ta 3.05 1.16 0.56; Ta 1.77 -0.67 -2.81; Ta 2.02 -1.84 2.07; N -1.99 1.24 -2.64; N -2.62 -2.42 -0.32"}, "hops": [{"top_eV": 4.28, "neighbours_at_the_top_Å": "N 2.58, N 2.71, N 2.72, N 2.97, N 3.01, N 3.03, N 3.05, N 3.07, N 3.07, Ta 3.16, Ta 3.28, N 3.31", "next_site_eV": 1.05, "neighbours_there_Å": "N 2.78, N 2.81, N 2.81, N 2.84, N 2.86, N 2.97, Ta 3.17, N 3.37", "guest_moves_Å": 2.0, "film's_largest_move_Å": 2.7, "lesser_sites_passed": 7}, {"top_eV": 5.84, "neighbours_at_the_top_Å": "N 2.65, N 2.73, N 2.80, Ta 2.87, Ta 2.89, N 2.92, Ta 2.92, N 3.11, N 3.19, N 3.24, N 3.25", "next_site_eV": 2.34, "neighbours_there_Å": "N 2.75, N 2.75, N 2.76, N 2.81, N 2.87, N 2.95, N 3.00, N 3.23, N 3.24, N 3.39, N 3.42", "guest_moves_Å": 4.2, "film's_largest_move_Å": 2.3, "lesser_sites_passed": 2}, {"top_eV": 5.8, "top_is": "the highest point of a pull or a band, as no saddle converged", "neighbours_at_the_top_Å": "N 2.52, N 2.53, N 2.66, N 2.67, N 2.96, Ta 3.00, Ta 3.00, N 3.06, N 3.12, N 3.14", "next_site_eV": 1.35, "neighbours_there_Å": "N 2.61, N 2.76, N 2.84, N 2.89, N 2.92, N 3.01, N 3.02, N 3.16, Ta 3.25, N 3.26, N 3.44", "guest_moves_Å": 0.3, "film's_largest_move_Å": 1.1}, {"top_eV": 6.94, "neighbours_at_the_top_Å": "N 2.40, N 2.53, N 2.55, Ta 2.75, Ta 2.79, N 2.93, N 2.99, N 3.15, N 3.25, N 3.63", "next_site_eV": 3.7, "neighbours_there_Å": "N 2.77, N 2.79, N 2.83, N 2.88, N 2.90, Ta 2.93, Ta 3.01, N 3.03, N 3.09, N 3.19, N 3.23, N 3.37", "guest_moves_Å": 5.5, "film's_largest_move_Å": 1.4, "lesser_sites_passed": 2}, {"top_eV": 5.19, "neighbours_at_the_top_Å": "N 2.52, N 2.70, N 2.73, Ta 2.84, N 2.90, N 2.91, Ta 2.94, N 2.94", "next_site_eV": 2.52, "neighbours_there_Å": "N 2.71, N 2.81, N 2.88, N 2.95, N 2.96, N 3.01, N 3.09, N 3.12, Ta 3.17, N 3.29, N 3.34", "guest_moves_Å": 4.1, "film's_largest_move_Å": 1.1}, {"top_eV": 4.44, "top_is": "the highest point of a pull or a band, as no saddle converged", "neighbours_at_the_top_Å": "Ta 2.59, N 2.63, N 2.69, N 2.74, N 2.88, N 3.00, N 3.17, N 3.23, N 3.41, N 3.53", "next_site_eV": 1.74, "neighbours_there_Å": "N 2.67, N 2.75, N 2.82, N 2.83, N 2.95, N 3.00, N 3.23, N 3.27, N 3.31, N 3.49", "guest_moves_Å": 3.0, "film's_largest_move_Å": 1.4}], "film's_bonds_changed_at_the_end": {"broken": {"Ta–N": 31}, "made": {"Ta–N": 34}}, "lasting_change_in_the_film_eV": -0.48}}}, "doubts": ["Some of these results are doubtful; see the notes after them."], "notes_on_the_results": {"doubts": ["The search in cell 2 was still finding lower chains or sites near its end."]}, "run_times": ["further relaxations at one charge, in r²SCAN at the searches' cutoff, in our DFT code, 2 runs (113 atoms): 80 to 88 s each on one H100.", "a stretch of the search for hops, in r²SCAN at the searches' cutoff, in our DFT code, 6 runs (113 atoms): 342 to 818 s each on one H100.", "searches for saddles and their ends with a learned potential, and not DFT, 4 runs (113 atoms): 571 to 667 s each on one shared H100.", "saddles from proposed paths, in r²SCAN at the searches' cutoff, in our DFT code (113 atoms): 248 s on one H100.", "bands that could complete a lower chain, in r²SCAN at the searches' cutoff, in our DFT code, 3 runs (113 atoms): 32 to 91 s each on one H100.", "single points in r²SCAN, with the search for lower states, in our DFT code, 8 runs (112 to 113 atoms): 332 to 1,181 s each on 8 vCPUs (AMD EPYC 9755).", "single points in r²SCAN, then r²SCAN+rVV10, then PBEsol, with the search for lower states, in our DFT code, 4 runs (113 atoms): 342 to 583 s each on 8 vCPUs (AMD EPYC 9755).", "single points in HSE06, then DD-PBE0, with the search for lower states, in our DFT code, 4 runs (113 atoms): 19 to 57 s each on one H100.", "relaxations of the film with the guest taken out, in r²SCAN at the searches' cutoff, in our DFT code, 2 runs (112 atoms): 433 to 455 s each on 4 vCPUs (AMD EPYC 9755)."]}